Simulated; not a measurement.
{"fragment": "O3", "formula": "O3", "covered_by": "O*, 6 in the cell, or 5.8 a nm²", "face": "Ir(111)", "about": "Part of a network of reactions for the thermal atomic layer deposition of Ir on itself. The slab was cut from the crystal at rev-vdW-DF2's lattice (a = 3.859 Å), and is 11.1 Å thick, with its lowest 67% of atoms held. In rev-vdW-DF2's tests of this slab with Cl, CO and an adatom, a finer k-mesh than the energies' moved an energy of adsorption by up to 0.02 eV (1.0%), a wider cell (where the site was the same) by 0.05 eV (2.3%), and more held layers by 0.06 eV (2.9%), where the percentages are of those energies' mean size.", "method": "Plane-wave PAW DFT in our DFT code. rev-vdW-DF2 made the structures and vibrations, from starts that learned potentials proposed, and r²SCAN+rVV10, optB88-vdW and RPBE are single points on those structures. optB88-vdW is close kin to rev-vdW-DF2, so their agreement shows little. RPBE has no dispersion, so it binds large fragments too weakly, to the slab and to each other. A star marks what is adsorbed. Energies are electronic, with no zero-point energy unless they say so. PET-MAD ran with D3 dispersion. The slab is Ir96, with its lowest 64 atoms held, in a cell of 1.03 nm² by 27.5 Å, with a dipole correction. Its k-mesh is 2×2 shifted for structures and 3×3 shifted for energies, which are extrapolated from a Gaussian smearing of 0.2 eV. Each energy had a search for lower electronic states. rev-vdW-DF2's also tested for a magnet, and the other methods have spin only where it found one. In a bond or a structure the slab's atoms are marked (s) and the layer's (l), and z is from the slab's highest atom under the layer alone. Atoms count as bonded within 1.22 times the sum of their covalent radii plus 0.1 Å, and hollows of different stacking aren't told apart. Wavenumbers are with the slab held still, so by the reduced mass the stretch of a bond to one of its atoms is too low, by up to about half where that atom is much the lighter. The layer is held still too, so the stretch of a heavy atom's bond to one of its light atoms can be several times too low. The layer's copies are spectators, and whatever the equation names is added to them. Every structure has that same count, which stay whole on the slab but are arranged anew, and its energy is taken against the layer alone, as its own search arranged it, which needn't be the lowest way. What is added can squeeze the spectators into the rest of a small cell, which can cost more than on a wide face at this coverage. Only a metal atom that is added, bare or in a complex, may bond to spectators, and not if one of its ligands is their like. Any other bond to one counts as another species, and so as another step. Whether such a layer would form, or last at a process's temperature, isn't tested here.", "the_layer_alone_in_rev-vdW-DF2": {"copies_by_their_bonds": {"O to 3 Ir": 6}}, "known_errors": ["Against 9 binding energies of H, O and small molecules on Ru, Rh and Ir, derived from measurements, the mean absolute error was 0.33 eV (29% of the mean size) in rev-vdW-DF2, 0.49 (43%) in r²SCAN+rVV10, 0.33 (29%) in optB88-vdW and 0.29 (25%) in RPBE. In rev-vdW-DF2, all of them were too strong. RPBE's error is mostly that of NH₃ and two alkanes, which it binds too weakly or not at all. In rev-vdW-DF2, 7 differences between them of over 0.2 eV (0.61 on average) were 25% off, and 100% had the right sign. So rev-vdW-DF2 missed our pass mark (0.2 eV and 25%, with differences under 50% off and 85% right in sign). Trends between faces are barely tested. No measured case had a halogen, a precursor or a large ligand, or was on Mo or a compound.", "That check is of clean faces. Among spectators only two values were checked, water's binding among O on Ru and CO's barrier to burning among O on Rh (with 0.44 of a layer, against the measured 0.5), and the mean absolute error was 0.18 eV (20% of the mean size) in rev-vdW-DF2, 0.33 (37%) in r²SCAN+rVV10, 0.18 (21%) in optB88-vdW and 0.27 (30%) in RPBE. These are too few for a pass.", "A lower arrangement may exist. A fragment that is no step's reactant has seldom had such a start.", "Of 161 random states and tops on covered faces, a search twice as long from another seed found one lower by over 0.1 eV for 29 (18%), by 1.12 eV at most, and only a higher one for 25. It found one for 1 of the 2 that had none.", "In 14 random cases with no spin in the narrower cells, VASP's r²SCAN+rVV10 gave the saddles' heights over their two ends within 0.008 eV of this program's on average (1.0% of their mean size), and 0.04 eV at worst."], "search": "The learned potential PET-MAD relaxed 56 starts, and then 32 changes to the lowest. The starts brought the free molecule down onto the layer or into a hole in it, or took its poses from the clean face, so a lower form may lie behind a barrier. One more had DFT's state on the clean face, held while the spectators settled. Some were set aside, as it broke up (19 starts). Another learned potential relaxed the lowest again. DFT relaxed 6 of the proposed structures.", "reaction": "O3(g) → O3*", "its_energy_eV": {"covered": {"rev-vdW-DF2": -2.47, "r²SCAN+rVV10": -2.88, "optB88-vdW": -2.53, "RPBE": -1.47, "range": "1.41 eV, 60% of their mean size (0.41 eV without RPBE)", "signs": "agree"}, "clean": {"rev-vdW-DF2": -2.67, "r²SCAN+rVV10": -3.07, "optB88-vdW": -2.73, "RPBE": -1.75}}, "rise_from_the_clean_face_eV": {"rev-vdW-DF2": 0.21, "r²SCAN+rVV10": 0.19, "optB88-vdW": 0.2, "RPBE": 0.27, "range": "0.08 eV, 37% of their mean size (0.02 eV without RPBE)", "signs": "agree"}, "in_rev-vdW-DF2": {"bonded": "O to 1 Ir (×2)", "bonded_on_the_clean_face": "O to 2 Ir; O to 1 Ir", "bonds_to_the_slab_Å": {"O1–Ir(s)": [1.98], "O3–Ir(s)": [1.99]}, "own_bonds_Å": {"O1–O2": 1.44, "O2–O3": 1.43}, "bader_charge_e": -0.76, "bader_charges_e": {"O1": -0.37, "O2": -0.03, "O3": -0.36}, "work_function_eV": {"the_layer_alone": 6.13, "with_it": 6.45}, "wavenumbers_cm-1": "74 144 181 198 308 440 520 560 743", "to_the_nearest_spectators_Å": ["O3–O(l) 3.23", "O1–O(l) 3.24", "O1–O(l) 3.45"], "structure_Å": "O1 0.00 0.00 1.88; O2 -0.09 -1.41 2.20; O3 1.16 -2.03 1.89; Ir(s) 0.04 0.26 -0.08; Ir(s) 1.41 -2.11 -0.08; O(l) 1.41 -5.17 1.21; O(l) -2.61 1.79 1.21; O(l) 2.82 1.87 1.22"}, "doubts": ["Some of these results are doubtful; see the notes after them."], "notes_on_the_results": {"doubts": ["In rev-vdW-DF2 3 of 6 starts of O3* didn't stay as they were. The lowest of those became O2* + O*, 1.36 eV below the given state, which may be short-lived.", "On PET-MAD 19 of 56 starts of O3* broke up, so it may split where it reaches the slab, as most of those starts put it in a ready hole in the layer. Its state is only the lowest that stayed whole.", "In rev-vdW-DF2 1 of 2 starts of O3* on the clean face didn't stay as they were. The lowest of those became O2* + O*, 2.06 eV below the given state, which may be short-lived.", "On PET-MAD 43 of 48 starts of O3* on the clean face broke up, so it may split as it lands. Its state is only the lowest that stayed whole."]}, "run_times": ["a search for a fragment's layers with the learned potential PET-MAD (114 atoms): 1,346 s on 16 vCPUs (AMD EPYC).", "anneals by molecular dynamics, and relaxations with a learned potential, and not DFT (102 atoms): 136 s on one shared H100.", "relaxations with a learned potential, and not DFT, 2 runs (102 to 105 atoms): 1 to 2 s each on one shared H100.", "rev-vdW-DF2 relaxation of a slab in our DFT code, 10 runs (102 to 105 atoms): 75 to 626 s each on 16 vCPUs (AMD EPYC).", "rev-vdW-DF2 single point on a slab in our DFT code, with a search for lower electronic states, 6 runs (102 to 105 atoms): 43 to 905 s each on 16 vCPUs (AMD EPYC).", "a search for a fragment's poses with the learned potential PET-MAD (99 atoms): 410 s on 16 vCPUs (AMD EPYC).", "a search for a fragment's poses among spectators with the learned potential PET-MAD (105 atoms): 572 s on 16 vCPUs (AMD EPYC).", "a search for spectators' places around a held fragment with the learned potential PET-MAD (105 atoms): 89 s on 16 vCPUs (AMD EPYC).", "r²SCAN+rVV10 single point on a slab in our DFT code, with a search for lower electronic states, 3 runs (102 to 105 atoms): 228 to 536 s each on 16 vCPUs (AMD EPYC, Intel Xeon).", "optB88-vdW single point on a slab in our DFT code, with a search for lower electronic states, 3 runs (102 to 105 atoms): 60 to 97 s each on 16 vCPUs (AMD EPYC).", "RPBE single point on a slab in our DFT code, with a search for lower electronic states, 3 runs (102 to 105 atoms): 61 to 89 s each on 16 vCPUs (AMD EPYC).", "rev-vdW-DF2 force constants of an adsorbate by finite differences in our DFT code (105 atoms): 385 s on 16 vCPUs (AMD EPYC).", "rev-vdW-DF2 relaxation with a molecule's height held in our DFT code, with the learned potential PET-MAD choosing the steps, 2 runs (105 atoms): 154 to 200 s each on 16 vCPUs (AMD EPYC, Intel Xeon).", "r²SCAN+rVV10 single point on a slab in our DFT code, with a search for lower electronic states (105 atoms): 832 s on 32 vCPUs (AMD EPYC).", "optB88-vdW single point on a slab in our DFT code, with a search for lower electronic states (105 atoms): 967 s on 32 vCPUs (Intel Xeon).", "RPBE single point on a slab in our DFT code, with a search for lower electronic states (105 atoms): 331 s on 32 vCPUs (Intel Xeon)."]}